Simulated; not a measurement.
{"property": "XPS core-level shifts at a defect", "host": "Hf₀.₅Zr₀.₅O₂ in hafnia's polar orthorhombic form, with Hf and Zr in alternate (001) planes", "formula": "HfZrO4", "space_group": "Pc", "defect": "Rh on a site of Hf", "symbol": "Rh_Hf(-3)", "charge": -3, "series": ["Core-level shifts of Rh in Hf₀.₅Zr₀.₅O₂ in hafnia's polar orthorhombic form, with Hf and Zr in alternate (001) planes", "Core-level shifts of the host's atoms around a guest on a site of Hf in Hf₀.₅Zr₀.₅O₂ in hafnia's polar orthorhombic form, with Hf and Zr in alternate (001) planes"], "method": "Every value is calculated by DFT, and not measured, in the plane-wave PAW program VASP 6.6.1. The cell has 144 sites, on a lattice from r²SCAN in our DFT code, with one mean-value k-point, a cutoff of 410 eV and the PAW files Hf_sv_GW, O, Rh_pv and Zr_sv. The start is the lowest state of this charge in an earlier search of many sites, shapes and spins, in r²SCAN and HSE06. Its relaxation is in the meta-GGA r²SCAN, as a closed shell. That state's bonds, charges and core levels are used to choose at most three atoms, within 5.5 Å of the defect. On that structure, r²SCAN, the screened hybrid HSE06 and the GGA PBEsol give each one's binding energy as the difference of two total energies (ΔSCF), without and with a whole core hole. Its electron leaves the cell, the valence electrons relax, and the atoms and the other core electrons are held. The hole has no spin, and there is no spin–orbit coupling. Such an energy holds a constant of the PAW file, so only its shift is given, from a reference in the same supercell. Our own code aligns each cell with the perfect one by its far atoms' core levels, and takes out the potential of a charged defect's images, as Kumagai and Oba's point charges (Phys. Rev. B 89, 195205) in the crystal's calculated static permittivity. Bader charges are from critic2, with the smooth valence density summed in the whole density's basins, so they can differ from all-electron ones. The warm-ups start from neutral atoms' density, which in a charged cell draws a harmless warning from VASP's mixer (BRMIX).", "definitions": "A positive shift is to a higher binding energy. It's that between two peaks of one sample, with one Fermi level, in the limit of few defects. A defect that moves the Fermi level also moves all the peaks together, which isn't counted. A charged defect's own potential is counted, with no screening by free carriers or by a nearby defect of the other sign. The initial-state part is from the Kohn–Sham core level in the ground state, and the screening part is the rest, which is negative where the electrons screen the hole better than at the reference. The final state is the one that an SCF with a closed shell reached, and there are no satellites, widths or intensities. Few atoms lie beside a dilute defect, so a shift doesn't show that its peak could be seen. A small v is a vacancy.", "lab_check": "This method missed its lab check, whose mark was a mean miss of 25%. On 36 shifts of a host's atom with one or two known bonds changed, r²SCAN's mean miss was 0.63 eV, or 56% of the measured shifts' mean size (59% in HSE06 and 52% in PBEsol). Of the 34 that were measured at 0.3 eV or more, it gave 33 the right sign and 1 almost no shift, but it gave the smaller shift of Si–H in silicon the wrong sign. All are lines of O, C, Si, Ge or As, so no metal's line was checked, and none was measured at a lone defect in a bulk crystal. They are of the same bond at a surface, at an interface or in a film, where its strain, screening and charge differ. Our shift was too large in 13 of the 14 where our defect was charged (mostly O–H), and too small in 15 of the 22 where it was neutral. On 6 shifts between two forms of a guest, mostly in heavily doped or implanted samples, r²SCAN's mean miss was 2.55 eV (89%), with every sign right. Most of that miss is from two shifts in SiO₂ between forms of opposite charge, which it made about 2.5 times too large.", "known_error": "In our tests in r²SCAN, a cell about twice as large moved 35 shifts at 16 charged defects by a mean 0.02 eV (1.5% of their mean size) and at most 0.08, and 12 shifts at 6 neutral ones by a mean 0.04 eV (6%) and at most 0.15, at a deep defect in silicon. A cutoff of 600 eV with harder PAW files for the light elements moved 20 shifts by a mean 0.01 eV (0.7%). Like atoms' core levels in the perfect cells differ by up to 0.04 eV, and mostly by under 0.01, so a shift of under 0.1 eV means little. Searching 47 defects again, with three times the random moves, found a state that was over 0.1 eV lower at 5 of their 154 stable charges (3%), all in oxides.", "lines": [{"line": "Rh 3d", "atom": "Rh1", "which": "the defect's own Rh", "neighbours_in_r²SCAN": "4 O at 2.00 to 2.08 Å and 2 Zr at 2.74 to 2.85 Å", "Bader_charge_in_r²SCAN_e": 0.62, "against": "the line of Rh_Hf(-1) in the same crystal", "shift_eV": {"r²SCAN": -2.46, "HSE06": -2.98, "PBEsol": -2.09}, "agreement_between_methods": "The three methods agree on the sign. They span 0.89 eV, or 35% of their mean size.", "parts_in_r²SCAN_eV": {"initial_state": -2.25, "screening": -0.21}, "alignment_and_images_included_in_r²SCAN_eV": -0.26, "reference_sites_in_r²SCAN": [{"neighbours": "6 O at 1.99 to 2.27 Å", "Bader_charge_e": 1.36}]}, {"line": "O 1s", "atom": "O4", "which": "the O whose bonds the defect changes most, or one of several such, which is on or near a site of its own, 2.1 Å from the nearest part of the defect", "neighbours_in_r²SCAN": "1 Rh at 2.07 Å, 1 Hf at 2.08 Å and 2 Zr at 2.10 to 2.26 Å", "Bader_charge_in_r²SCAN_e": -1.25, "against": "the line of O on the same kind of site in the perfect crystal", "shift_eV": {"r²SCAN": -0.54, "HSE06": -0.58, "PBEsol": -0.45}, "shift_from_the_mean_line_of_all_its_sites_eV": {"r²SCAN": -0.31, "HSE06": -0.34, "PBEsol": -0.22}, "agreement_between_methods": "The three methods agree on the sign. They span 0.13 eV, or 25% of their mean size.", "parts_in_r²SCAN_eV": {"initial_state": -0.39, "screening": -0.15}, "alignment_and_images_included_in_r²SCAN_eV": -0.43, "reference_sites_in_r²SCAN": [{"share": 0.25, "neighbours": "2 Hf at 2.12 to 2.24 Å and 2 Zr at 2.15 to 2.26 Å", "Bader_charge_e": -1.34, "shift_from_the_mean_eV": 0.21}, {"is_this_atom's": true, "share": 0.25, "neighbours": "2 Hf at 2.13 to 2.25 Å and 2 Zr at 2.13 to 2.26 Å", "Bader_charge_e": -1.34, "shift_from_the_mean_eV": 0.23}, {"share": 0.25, "neighbours": "2 Hf at 2.04 to 2.13 Å and 1 Zr at 2.17 Å", "Bader_charge_e": -1.32, "shift_from_the_mean_eV": -0.22}, {"share": 0.25, "neighbours": "2 Zr at 2.04 to 2.16 Å and 1 Hf at 2.13 Å", "Bader_charge_e": -1.32, "shift_from_the_mean_eV": -0.22}]}, {"line": "Zr 3d", "atom": "Zr6", "which": "the Zr whose bonds the defect changes most, or one of several such, which is on or near a site of its own, 2.7 Å from the nearest part of the defect", "neighbours_in_r²SCAN": "7 O at 2.07 to 2.32 Å and 1 Rh at 2.74 Å", "Bader_charge_in_r²SCAN_e": 2.58, "against": "the line of Zr in the perfect crystal", "shift_eV": {"r²SCAN": -0.88, "HSE06": -0.88, "PBEsol": -0.82}, "agreement_between_methods": "The three methods agree on the sign. They span 0.06 eV, or 7% of their mean size.", "parts_in_r²SCAN_eV": {"initial_state": -0.58, "screening": -0.3}, "alignment_and_images_included_in_r²SCAN_eV": -0.42, "reference_sites_in_r²SCAN": [{"neighbours": "7 O at 2.04 to 2.26 Å", "Bader_charge_e": 2.67}]}], "structure_in_r²SCAN": {"shape": "One Rh lies 0.93 Å from a 7-fold site of Hf, with 4 O at 2.00 to 2.08 Å and 2 Zr at 2.74 to 2.85 Å.", "largest_force_eV_per_Å": 0.03, "triplet_above_the_closed_shell_at_this_structure_and_k_point_eV": 1.88, "nearest_and_most_shifted_atoms": {"columns": "atom, x, y and z (Å from the defect's middle), Bader charge (e), and initial-state shift (eV; Hf 4f, O 1s, Rh 3d and Zr 3d) from its own site in the perfect crystal, or for one of the defect's own atoms from its reference", "rows": ["Rh1 0.000 0.000 0.000 +0.62 -2.25", "O2 -0.937 1.750 0.226 -1.21 -0.19", "O3 1.748 1.019 0.149 -1.23 +0.00", "O4 1.209 -1.637 -0.357 -1.25 -0.39", "O5 -1.714 -1.120 -0.372 -1.25 -0.10", "Zr6 2.240 -0.040 -1.585 +2.58 -0.58", "Zr7 -0.347 -2.344 -1.579 +2.60 -0.55", "O8 -1.521 -1.079 2.242 -1.27 -1.03", "O9 0.678 1.158 -2.664 -1.33 -0.51", "Zr10 -0.325 2.560 -1.567 +2.61 -0.48", "O11 1.326 -1.532 2.302 -1.29 -0.99", "O12 0.504 0.904 3.162 -1.25 -0.91", "O13 -1.387 -0.992 -2.924 -1.35 -0.37", "Zr14 -2.974 -0.039 -1.621 +2.64 -0.43", "O15 1.210 -1.365 -2.919 -1.35 -0.35", "O16 -2.109 1.655 -2.346 -1.33 -0.31", "Hf17 2.638 -2.385 0.951 +2.64 -0.65", "Zr18 2.238 -0.065 3.460 +2.64 -0.70", "Zr19 -0.356 2.609 3.490 +2.63 -0.69"]}, "references": {"Rh_Hf(-1)": "One Rh lies 0.35 Å from a 7-fold site of Hf, with 6 O at 1.99 to 2.27 Å."}, "primitive_cell_Å": ["0.0000 5.0511 0.0000", "-0.0077 0.0000 5.0781", "5.2654 0.0000 -0.0080"], "supercell_matrix": [[-2, 1, -1], [1, -2, -1], [-1, -2, 1]], "nearest_image_Å": 12.5}, "run_times": ["r²SCAN relaxation in VASP, with core levels and a triplet's single point, 2 runs (144 atoms): 1,262 to 1,428 s each on 16 vCPUs (AMD EPYC).", "r²SCAN relaxation of the perfect cell in VASP, with core levels (144 atoms): 748 s on 16 vCPUs (AMD EPYC).", "r²SCAN single point in VASP, and its Bader charges in critic2, 3 runs (144 atoms): 243 to 342 s each on 16 vCPUs (AMD EPYC).", "r²SCAN single points without a core hole and with each, in VASP, from a semilocal warm-up, 4 runs (144 atoms): 438 to 1,071 s each on 16 vCPUs (AMD EPYC, Intel Xeon).", "HSE06 single point without a core hole, in VASP, from a semilocal warm-up, 3 runs (144 atoms): 1,276 to 1,683 s each on 16 vCPUs (AMD EPYC, Intel Xeon).", "HSE06 single point with a core hole, in VASP, from a semilocal warm-up, 9 runs (144 atoms): 953 to 1,467 s each on 16 vCPUs (AMD EPYC, Intel Xeon).", "PBEsol single points without a core hole and with each, in VASP, from a semilocal warm-up, 4 runs (144 atoms): 339 to 714 s each on 16 vCPUs (AMD EPYC).", "PBEsol single point without a core hole, in VASP, from a semilocal warm-up (144 atoms): 122 s on 16 vCPUs (AMD EPYC)."]}